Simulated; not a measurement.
{"formula": "Gd3Ga5O12", "space_group": "Ia-3d", "property": "the elastic constants, and the bulk, shear and Young's moduli", "method": {"name": "small strains, starting from the crystal as relaxed in PBEsol", "program": "our DFT code", "run_in": "PBEsol", "as_run": ["Our DFT code strained the relaxed crystal, in PBEsol."], "in_general": "The cell is strained slightly along each independent direction, its atoms are relaxed, and the elastic constants are read from the stresses, in the ground state's own method and magnetic order. The moduli are Hill's means for a dense polycrystal at 0 K. They say how a perfect crystal gives at first, and nothing of when it yields or breaks. Our DFT code, VASP or ABINIT gives the forces and stresses, and our own scripts fit the constants to them. Outside our DFT code they also relax the atoms, and they correct VASP's stress for its cutoff."}, "notes": ["Our DFT code strained the relaxed crystal, in PBEsol."], "structure": {"cell": {"a": 12.349}, "sites": [["Gd", "24c", 0.125, 0, 0.25], ["Ga", "16a", 0, 0, 0], ["Ga", "24d", 0.375, 0, 0.25], ["O", "96h", 0.028, 0.055, 0.6495]], "relaxed_in": "PBEsol", "starting_structure": "a measured one from the Crystallography Open Database"}, "values": {"bulk_modulus_in_GPa": 167, "shear_modulus_in_GPa": 81, "Young's_modulus_in_GPa": 208}, "notes_on_the_results": {"notes": ["Elastic constants in GPa (atoms relaxed under strains of about 1%, averaged over magnetic domains): C₁₁ = 269, C₁₂ = 115, C₄₄ = 83.1.", "A polycrystal, by Hill's mean: bulk modulus 167 GPa, shear modulus 80.5 GPa, Young's modulus 208 GPa, Poisson's ratio 0.29."]}, "run_times": {"this_calculation": ["Our DFT code, PBEsol relaxation in a fixed cell for the elastic constants, 5 runs (80 atoms, 3×3×3 k-mesh, spin-polarised): from 5.3 min (3 steps) to 17 min (5 steps) on 16 vCPUs (AMD EPYC), summing to 61 min."]}}